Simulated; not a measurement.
{"formula": "SrMg3Pt2", "space_group": "C2/m", "property": "optical response and colour of a metal", "method": {"name": "r²SCAN", "program": "dft", "known_error": "In our tests on 21 metals, its reflectance near 633 nm missed the measured one by 4 percentage points in the median, but by 19 to 28 in copper, TiN and AuAl₂, and in an earlier test by 38 in VN."}, "notes": ["The spectrum is that of independent particles, without local fields or spin–orbit coupling. The free electrons' damping isn't calculated, but taken as 0.1 eV. The transitions between bands are smeared by 0.1 eV, and their lifetimes, which would smooth peaks and dips, are left out.", "A reflectance is a flat surface's at normal incidence, and the colour is that of its mirror reflection in daylight. They and ε are means over polarisations. The film is free-standing and has that mean ε, and the sunlight is AM1.5G. The sphere is far smaller than the wavelength, and a value for a range is a mean over photon energy.", "The lowest plasmon is taken as the first energy at which ε₁ rises through zero with an ε₂ under 2, or under 5 if that zero is sharp. The strongest peak of energy loss can lie far higher."], "values": {"unscreened_plasma_energy_of_free_electrons_eV": 3.53, "least_unscreened_plasma_energy_over_polarisations_eV": 2.97, "polarisation_of_plasmon_and_onset": "in the direction in which the crystal conducts best", "lowest_plasmon_eV": 6.82, "interband_onset_eV": null, "reflectance_percent": {"450 nm": 50, "550 nm": 66, "633 nm": 67, "650 nm": 67}, "permittivity_at_633_nm": {"ε1": -11, "ε2": 14}, "interband_ε2": {"0.5 eV": 90, "0.75 eV": 56, "1 eV": 38, "1.25 eV": 28, "1.5 eV": 21, "2 eV": 13, "3 eV": 7.5, "5 eV": 3.3}, "plasmonic_quality_−ε1/ε2_at_633_nm": 0.77, "colour_CIELAB": {"L*": 85, "a*": -3, "b*": 13, "C*": 13}, "sunlight_absorbed_by_an_opaque_piece_percent": 33, "daylight_through_a_10_nm_film_percent": 36, "width_of_hyperbolic_range_eV": 0.0, "absorption_of_a_small_sphere_in_water_um2_per_um3": {"400 to 700 nm": 28, "700 to 1350 nm": 4.8}, "mean_interband_ε2_from_800_to_2500_nm": 43}, "structure": {"cell": {"a": 16.245, "b": 4.317, "c": 8.529, "beta": 116.99}, "sites": [["Sr", "4i", 0.1486, 0, 0.0753], ["Mg", "4i", 0.0357, 0, 0.3586], ["Mg", "4i", 0.3197, 0, 0.5537], ["Mg", "4i", 0.3973, 0, 0.3006], ["Pt", "4i", 0.1861, 0, 0.66], ["Pt", "4i", 0.4861, 0, 0.8358]], "relaxed_in": "r²SCAN", "starting_structure": "a calculated one from the Alexandria database"}, "ground_state": {"method": "r²SCAN", "program": "dft", "energy_above_hull_meV_per_atom": 41, "magnetic_order": "none"}, "notes_on_the_results": {"notes": ["The free electrons' plasma energy is 3.53 eV (3.9 along b, 3.6 at 23° from c and 3.0 at 50° from a). The plasmon is given for light polarised in the direction in which the crystal conducts best. With the transitions between bands, the lowest plasmon lies at 6.82 eV, where that polarisation's ε₁ rises through zero and ε₂, with the free electrons' part, is 1.9.", "For light polarised in the direction in which the crystal conducts best, the ε₂ of the transitions between bands is already over 1 at 0.3 eV, the lowest energy that is looked at, so no onset is given. A clear window, in which it stays under 1 just above the plasmon, is looked for only where the plasmon lies under 5 eV.", "At 633 nm, by axis, ε is −13 + 12i along b, −12 + 12i at 30° from c and −6.5 + 17i at 57° from a. Depending on the polarisation, the reflectance runs from 60 to 72%, a contrast of 12 points.", "The absorption of a small sphere of it in water has no strong, clear peak between 0.5 and 5 eV, but rises to 134 μm² per μm³ by 5 eV. The sphere's plasmon needs ε₁ near −3.5 and a small ε₂.", "From 6.83 eV to 7.47 eV, ε₁ is negative for one polarisation and positive for another. But to count as hyperbolic it has to be larger in size than ε₂ in both, and no such range is 0.05 eV wide. Within that stretch it comes nearest at 7.01 eV, where ε is −0.32 + 2.0i at 15° from c and 0.33 + 2.0i along b."]}, "run_times": {"this_property": ["r²SCAN single point with independent-particle optics (12 atoms, 225 k-points, 184 bands, k·p interpolation between the k-points): 81 s on 16 vCPUs (Intel Xeon)."]}}